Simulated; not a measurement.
{"material": "amorphous Si₇₅Al₁₆B₉ oxynitride with 55% N", "nominal_atomic_percent": {"Al": 6.48, "B": 3.64, "N": 32.74, "O": 26.79, "Si": 30.36}, "how_its_cells_were_made": "The learned potential PET-MAD-S 1.6 cooled 6 melts of about 100 atoms (starting temperature 3700 to 4300 K) at 100 to 120 K/ps, with its pressure corrected to DFT's, to 45% of their starting temperature, and then to 300 K in a few ps. VASP, in r²SCAN+rVV10 without spin, then relaxed each glass's atoms and volume at 0 K. Springs kept the hot anions from pairing. So fast a quench leaves more disorder than a real glass has, and the composition may really crystallise or unmix.", "cell": "Number 2 of 6. One cell's values scatter about the glass's.", "atoms_in_the_cell": {"Al": 7, "B": 3, "N": 32, "O": 25, "Si": 29}, "structure": {"method": "A learned potential's quench, last relaxed in r²SCAN+rVV10 by our DFT code.", "cubic_cell_side_angstrom": 10.333, "positions_angstrom": {"Al": [[0.86, 4.11, 8.58], [2.29, 2.0, 9.94], [1.85, 7.11, 9.67], [5.2, 8.48, 10.31], [5.23, 5.53, 0.64], [8.06, 9.16, 9.87], [5.55, 7.13, 5.1]], "B": [[9.81, 6.62, 8.19], [2.92, 5.53, 3.39], [9.79, 0.74, 9.2]], "N": [[7.49, 3.72, 8.47], [7.01, 5.94, 0.4], [3.03, 9.49, 2.61], [5.29, 7.88, 8.51], [7.84, 9.15, 8.04], [2.62, 3.38, 8.49], [8.77, 1.91, 4.23], [5.36, 1.39, 2.15], [9.18, 9.83, 5.56], [1.12, 3.63, 0.1], [7.71, 1.23, 1.85], [6.54, 9.55, 0.42], [6.68, 0.56, 4.63], [3.27, 4.76, 4.57], [3.63, 9.38, 10.31], [3.89, 7.31, 5.84], [10.08, 3.74, 7.1], [10.16, 2.09, 1.92], [10.01, 7.65, 7.15], [8.98, 4.47, 0.39], [9.75, 2.23, 9.23], [3.08, 2.21, 3.34], [5.14, 4.3, 9.57], [1.02, 0.62, 4.07], [2.53, 8.14, 8.21], [3.06, 5.65, 10.28], [3.62, 5.64, 7.55], [1.34, 5.74, 5.94], [9.32, 0.1, 0.0], [9.69, 9.45, 2.51], [1.27, 8.15, 0.78], [2.91, 0.88, 8.37]], "O": [[7.76, 4.79, 2.76], [1.76, 0.69, 0.66], [5.5, 9.57, 6.54], [4.83, 7.4, 1.45], [9.47, 6.66, 2.15], [10.17, 0.04, 8.05], [6.82, 7.42, 6.2], [2.15, 4.87, 2.43], [3.35, 3.01, 0.86], [5.25, 8.57, 3.92], [5.03, 2.5, 7.57], [0.54, 8.08, 4.56], [3.8, 0.2, 4.89], [0.62, 6.0, 8.82], [8.13, 1.67, 6.91], [5.07, 4.27, 2.15], [2.82, 2.49, 6.01], [0.82, 3.38, 4.49], [8.6, 6.09, 8.43], [6.14, 1.75, 9.85], [6.31, 3.07, 4.0], [5.82, 5.78, 4.12], [9.06, 7.84, 0.07], [9.43, 5.71, 5.13], [3.2, 6.83, 3.26]], "Si": [[4.07, 8.11, 2.77], [10.23, 9.55, 4.18], [9.31, 9.24, 7.2], [0.12, 4.54, 5.67], [5.32, 9.98, 4.99], [4.3, 2.64, 2.18], [9.26, 0.58, 1.6], [6.47, 8.47, 7.38], [2.3, 9.53, 1.02], [2.35, 4.42, 0.91], [3.04, 5.82, 5.94], [6.37, 0.82, 0.86], [3.93, 7.35, 7.57], [5.97, 3.01, 8.85], [8.82, 2.82, 7.83], [8.19, 0.91, 5.45], [3.68, 4.7, 8.9], [6.93, 1.66, 3.31], [0.14, 6.95, 5.65], [8.35, 5.63, 1.5], [2.72, 0.49, 3.69], [10.32, 2.02, 3.63], [9.91, 3.07, 0.5], [9.98, 8.06, 1.39], [7.89, 5.06, 9.5], [3.42, 2.22, 7.49], [2.6, 3.21, 4.6], [3.08, 9.62, 8.77], [6.31, 4.52, 3.35]]}}, "density": {"method": "The volume that VASP's r²SCAN+rVV10 gave after the learned potential's quench.", "known_error": "It was 4% from the measured density (root mean square) in 45 oxide glasses and dense films.", "g_per_cm3": 2.84}, "thermal_conductivity": {"method": "Calculated by the harmonic theory of Allen and Feldman, in r²SCAN+rVV10 without spin, by our plane-wave PAW DFT code. That relaxed the cell's atoms again at its volume, to 0.003 eV/Å, and found its force constants by perturbation theory, at 500 eV and Γ. They were interpolated to 4×4×4 wavevectors, with the long-ranged forces of the Born charges. A mode's diffusivity sums its couplings to the others by the heat flux, and we gave that sum's delta function a Gaussian's standard deviation of 1.8 meV, which is four spacings of the lower half of the modes. The modes have Bose–Einstein statistics, and the structure is frozen at every temperature. Anharmonicity, the long free paths of sound waves, any electrons' heat and a film's interfaces are left out.", "known_error": "It usually reads low, and it failed its check on films. For about 55 bulk oxide glasses at room temperature, it gave a median 0.8 of the measured value, and 0.65 to 1.1 for eight in ten. About a quarter of those were measured as diffusivities, which we multiplied by our own heat capacities. For 19 oxide and nitride films the median was 0.8 too, but that range was 0.5 to 1.6, and it predicted the changes between one laboratory's films no better than assuming none. In–Zn and In–Ga–Zn oxides read 0.45 to 0.75, and no oxide of Hf or Zr could be checked. Other temperatures are nearly unchecked, and the cold values can be much lower still, as Si₃N₄'s was at 100 K.", "cautions": ["Some of these results are doubtful; see the notes after them."], "at_300_k_w_per_m_k": 1.2, "along_x_y_and_z_at_300_k_w_per_m_k": [1.07, 1.34, 1.2], "by_temperature_w_per_m_k": {"100 K": 0.468, "150 K": 0.736, "200 K": 0.938, "250 K": 1.09, "300 K": 1.2, "400 K": 1.36, "500 K": 1.45, "600 K": 1.51}, "notes_on_the_results": {"cautions": ["In this cell, halving or doubling the Gaussian changes the value at 100 K by 12%."]}}, "dielectric_response": {"method": "Perturbation theory in r²SCAN+rVV10 by our DFT code, on a shifted 2×2×2 mesh, with the ions' part from the harmonic modes at Γ. One soft mode can dominate that part in a cell.", "known_error": "These weren't themselves checked against measurements. In 356 oxide cells both constants were a median 2% above those of a method in VASP, whose static constant erred by about 25% against measured oxides. That one was 1.6 to 1.8 times too high for five of nine films with much La or Zr, and only 0.4 to 0.6 of the four highest measured constants, those of Nb₂O₅, SrTa₂O₆, LaLuO₃ and a bismuth borate.", "electronic_dielectric_constant": 3.32, "static_dielectric_constant": 7.65, "mean_born_charges_e": {"Al": 2.77, "B": 2.32, "N": -2.26, "O": -1.92, "Si": 3.25}}, "run_times": ["r²SCAN+rVV10 relaxation, perturbation theory with a field and Allen–Feldman sums in our DFT code (96 atoms): 322 s on 16 vCPUs (AMD EPYC)."]}